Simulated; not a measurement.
{"formula": "Y3Co4Si4", "space_group": "Immm", "property": "relaxed structure and formation energy", "method": {"name": "r²SCAN", "program": "dft", "known_error": "On magnetic metals in our tests, it missed measured formation enthalpies by 0.08 eV per atom and volumes by 2% on average. Its competing phases and elements may have used any of our builds. Put on one zero, their energies agreed within 0.13 meV per atom in nine of ten, but about one magnetic run in fifty ended in another state."}, "notes": ["A learned potential took the relaxation's first steps, and DFT finished it. No distortion of lower symmetry was looked for, except any that an order of spins or orbitals brings, so the crystal may be unstable against one.", "The hull is built from a list of measured and predicted phases of these elements, in the same method. Most of those were relaxed by a learned potential and then loosely by DFT, which in a few left the potential's cell as it was.", "In our tests the cohesive energies of 22 transition metals missed by 0.4 eV per atom on average, and a compound carries its elements' errors in proportion.", "The states at the Fermi level are averaged over about 0.1 eV.", "A label such as Y1 counts that element's sites, in the structure's order.", "The formation energy is relative to hcp Y (ferromagnetic in r²SCAN, unlike the real metal; the moments lower that metal by about 40 meV per Y atom), ferromagnetic fcc Co (lower in r²SCAN than its usual form) and diamond Si.", "Our list of phases has no other structure of this formula, so none was compared.", "r²SCAN puts the magnetic metals Cr, Fe and Co too low in energy beside many of their compounds, so one that has been made can seem unstable, most of all where that element is among its competing phases. In our tests, the formation energies of CoSb, Co₂P, Zr₂Co, HfCo₂, FeGe, FeSi and Cr₃Si lay about 0.1 to 0.2 eV per atom above measured ones, but those of Pt's alloys with Cr or Fe (CrPt₃, FePt, FePt₃ and Fe₃Pt) lay about as far below.", "r²SCAN can give a metal moments that are too large, or that the real one lacks, and can choose the wrong order."], "structure": {"cell": {"a": 3.869, "b": 3.949, "c": 23.449}, "sites": [["Y", "2a", 0, 0, 0], ["Y", "4j", 0.5, 0, 0.3519], ["Co", "4i", 0, 0, 0.25], ["Co", "4j", 0.5, 0, 0.0999], ["Si", "4i", 0, 0, 0.4491], ["Si", "4j", 0.5, 0, 0.1993]], "relaxed_in": "r²SCAN", "before_relaxation": {"source": "a calculated one from the Alexandria database", "space_group": "Immm", "cell": {"a": 3.913, "b": 3.929, "c": 23.481}, "sites": [["Y", "2a", 0, 0, 0], ["Y", "4j", 0.5, 0, 0.3531], ["Co", "4i", 0, 0, 0.2497], ["Co", "4j", 0.5, 0, 0.0995], ["Si", "4i", 0, 0, 0.4491], ["Si", "4j", 0.5, 0, 0.1986]]}}, "values": {"formation_energy_eV_per_atom": -0.656, "energy_above_hull_meV_per_atom": 72, "cohesive_energy_eV_per_atom": 5.2, "band_gap_eV": 0.0, "states_at_fermi_level_per_eV_per_atom": 0.51, "unenhanced_sommerfeld_coefficient_mJ_per_K2_per_mol_of_atoms": 1.21, "density_g_per_cm3": 5.7, "volume_Å3_per_atom": 16.28, "magnetic_order": "ferromagnetic", "kind_of_order_is_decided_in_this_method": true, "net_moment_μB_per_formula_unit": 1.5, "dimensions_of_bonding": 3, "is_polar": false, "nearest_neighbours_Å": {"Co–Si": 2.27, "Y–Co": 2.99, "Y–Si": 2.99}, "neighbours": {"Y1": "8 Si at 3.01 Å and 4 Co at 3.04 Å", "Y2": "8 Co (4 at 2.99, 2 at 3.07 and 2 at 3.10 Å) and 6 Si (2 at 2.99 and 4 at 3.01 Å) [1 more Si at 3.58 Å]", "Co1": "4 Si (2 at 2.27 and 2 at 2.30 Å), 4 Co at 2.76 Å and 4 Y (2 at 3.07 and 2 at 3.10 Å)", "Co2": "3 Si (2 at 2.28 and 1 at 2.33 Å) and 6 Y (4 at 2.99 and 2 at 3.04 Å)", "Si1": "2 Co at 2.28 Å, 1 Si at 2.39 Å and 6 Y (2 at 2.99 and 4 at 3.01 Å)", "Si2": "5 Co (2 at 2.27, 2 at 2.30 and 1 at 2.33 Å) and 4 Y at 3.01 Å [1 more Y at 3.58 Å]"}, "shortest_distances_of_other_pairs_Å": {"Y–Y": 3.87}, "lowest_mixture_of_other_formulas": [{"formula": "YCoSi", "space_group": "P4/nmm", "share_of_atoms": 0.545, "formation_energy_eV_per_atom": -0.702, "structure_is_by_analogy": true}, {"formula": "YCo2Si2", "space_group": "I4/mmm", "share_of_atoms": 0.455, "formation_energy_eV_per_atom": -0.76, "structure_is_from": "the Materials Project"}], "energy_above_that_mixture_meV_per_atom": 72}, "run_times": {"relaxation_and_ground_state": ["The learned potential PET-OMat, first guess at the structure, which DFT may not use (11 atoms): 7 s on 4 vCPUs (Intel Xeon).", "r²SCAN single point, 5 runs (11 atoms): from 16 s (49 k-points, spin-polarised) to 39 s (240 k-points, spin-polarised, light settings) on 4 vCPUs (AMD EPYC), summing to 2.2 min.", "r²SCAN single point, 10 runs (spin-polarised): from 12 s (11 atoms, 400 k-points, light settings) to 58 s (22 atoms, 320 k-points) on 16 vCPUs (AMD EPYC), summing to 4.2 min.", "r²SCAN relaxation, 5 runs (spin-polarised): from 30 s (11 atoms, 200 k-points, 5 steps) to 68 s (22 atoms, 100 k-points, 6 steps) on 16 vCPUs (AMD EPYC), summing to 3.9 min.", "r²SCAN single point, 3 runs (spin-polarised, light settings): from 49 s (22 atoms, 128 k-points) to 6.6 min (44 atoms, 64 k-points) on 16 vCPUs (AMD EPYC), summing to 13 min.", "r²SCAN single point with band energies (11 atoms, 640 k-points, bands at 206 k-points, spin-polarised): 35 s on 16 vCPUs (AMD EPYC).", "Together these used 5.9 vCPU-hours."]}}